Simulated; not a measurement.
{"formula": "VMnRuAl", "space_group": "P4mm", "property": "magnetic ground state among collinear orders", "method": {"name": "r²SCAN", "program": "dft", "known_error": "On metals of V to Ni other than oxides and halides in our tests, it told rightly whether a magnet has a net moment or is an antiferromagnet in 82 of 96, made strong magnets' net moments 14% too large on average, and gave moments to 13 of 22 that have no magnetic order. Its competing phases and elements may have used any of our builds. Put on one zero, their energies agreed within 0.13 meV per atom in nine of ten, but about one magnetic run in fifty ended in another state."}, "notes": ["The moments are spins alone, and a site's is that within a sphere whose radius is about 0.4 of its atom's shortest bond.", "Moments that are too large can reverse the polarisation's sign, as they do in iron.", "In our tests r²SCAN made most magnetic metals' net moments too large, a few by over half. A weak moment can be several times too large, and even a large one may not be real."], "caution": "Some of these results are doubtful; see the notes after them.", "structure": {"cell": {"a": 3.071, "c": 5.747}, "sites": [["V", "1a", 0, 0, 0], ["Mn", "1b", 0.5, 0.5, 0.2348], ["Ru", "1b", 0.5, 0.5, 0.7387], ["Al", "1a", 0, 0, 0.5006]], "relaxed_in": "r²SCAN", "starting_structure": "a calculated one from the Alexandria database"}, "values": {"magnetic_order": "ferrimagnetic", "kind_of_order_is_decided_in_this_method": true, "net_moment_μB_per_formula_unit": 1.87, "magnetisation_T": 0.4, "site_moments_μB": {"V": -1.39, "Mn": 3.15, "Ru": 0.26, "Al": -0.04}, "spin_polarisation_at_fermi_level_percent": -61, "list_of_orders": [{"order": "the ground state's order (spins opposed in all of the Mn–V pairs at 2.56 Å, none of the Mn–Mn pairs at 3.07 Å and all of the Mn–V pairs at 4.90 Å)", "energy_meV_per_magnetic_atom": 0}, {"order": "spins opposed in all of the Mn–V pairs at 2.56 Å, none of the Mn–Mn pairs at 3.07 Å and none of the Mn–V pairs at 4.90 Å", "energy_meV_per_magnetic_atom": 33}, {"order": "spins opposed in half of the Mn–Mn pairs at 3.07 Å (no moment on V)", "energy_meV_per_magnetic_atom": 124}]}, "ground_state": {"method": "r²SCAN", "program": "dft", "energy_above_hull_meV_per_atom": 112}, "notes_on_the_results": {"notes": ["By their coarse meshes of k-points, the list's energies can be several meV off.", "The polarisation is averaged over about 0.1 eV, and is negative since it favours the minority spin.", "Spins are opposed in all of the Mn–V pairs at 2.56 Å and in none of the Mn–Mn pairs at 3.07 Å.", "This is the lowest state found from 21 collinear starts. The list's distances and energies, per V or Mn atom, are from rougher runs with fewer k-points, on one structure close to the final one. With the two compared states relaxed and with the full k-points, this state lies 52 meV per V or Mn atom below the state that parallel spins led to. Some spins of a parallel start turned over by themselves, so there is no relaxed parallel state to compare with. The list leaves out further states, from +141 up."]}}